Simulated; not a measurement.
{"material": "amorphous SiO₂/largely crystalline HfO₂ with an oxide layer of 75% Th and 25% Ba", "family": "dipole layers between amorphous silica and largely crystalline hafnia", "design": {"dopant": "Th", "codopant": "Ba", "share": 25}, "added_cations_1e14_per_cm2": {"Ba": 1.81, "Th": 5.44}, "method": "Learned potentials made this structure. NEP89 quenched the two films, and PET-MAD relaxed them, and then, with every mass set to 25 u, melted the middle of the stack at 5000 K, held it at 3200 K for 4.5 ps, cooled it to 1400 K in 9 ps and then to 100 K, and relaxed it. r²SCAN at 500 eV (PAW, Γ point, dipole correction) then relaxed it for up to 12 steps, towards 0.12 eV/Å. Atoms tagged 0 stayed where the potentials put them, and those tagged 2 moved as one body. The undoped stacks' and crystalline oxides' values were calculated beforehand in the DFT code, with the same PAW files. A threshold shift is the vacuum step of a blank, which is the same stack with a layer of HfO₂, less this stack's.", "check_against_measurements": "This method missed its check: for six elements, differences between mean shifts were 0.32 V off, where 0.25 was allowed and predicting no change gives 0.44. That supports a large change's direction, and not its size. The other quantities are unchecked. No measured shift was compared for Ba. No measured shift was compared for Th.", "limits": "There is no silicon channel, gate metal or fixed charge, and the layer was put at the interface by hand. The potentials have no explicit long-range electrostatics. PET-MAD's energies favour large dipoles more than r²SCAN's do, so it probably exaggerates differences between layers. The slab's free faces can set its gap. The melt's height is fixed by an assumed volume for each oxide, which the added thickness mostly repeats.", "note": "This is one small glass. Its step scatters from glass to glass by 0.6 to 1.2 V, depending on the layer, so only the mean of many is a prediction. A state's shares are as the DFT code divides it among the atoms, and another division would give other shares.", "zero_of_the_shifts": "The blank only adds HfO₂ to HfO₂, which should shift nothing, yet its vacuum step lies 0.26 ± 0.05 V from that of the stack with no layer, for an unknown cause. So the zero of these shifts is unsure by about that much, and those from the blank were mostly more negative than the measured ones.", "threshold_shift_of_all_cells_V": {"mean": -0.793, "standard_error": 0.072, "cells": 128, "mean_from_the_stack_with_no_layer": -0.529}, "r2SCAN": {"vacuum_step_hafnia_less_silica_eV": 0.246, "slab_gap_eV": 3.273, "highest_filled_state_shares": {"O": 0.94, "Si": 0.0, "Hf": 0.04, "Ba": 0.0, "Th": 0.02}, "lowest_empty_state_shares": {"O": 0.64, "Si": 0.35, "Hf": 0.0, "Ba": 0.01, "Th": 0.0}, "threshold_shift_V": -1.872, "largest_force_left_eV_per_angstrom": 0.201, "dopants": {"Ba": {"effective_coordination_number": 5.71, "oxygen_bond_angstrom": 2.695, "share_of_its_oxygens_on_Si": 0.92, "share_of_its_oxygens_on_Hf": 0.0}, "Th": {"effective_coordination_number": 6.42, "oxygen_bond_angstrom": 2.393, "share_of_its_oxygens_on_Si": 0.47, "share_of_its_oxygens_on_Hf": 0.63}}, "Si_O_Si_bridges": 40, "oxygens_on_one_Si": 16, "O_O_bonds": 0}, "structure_from_the_learned_potentials": {"cell_angstrom": [10.5, 10.5, 30.0], "elements": "O O O Si O Si Si Si O O O O O O Si O Si Si O O O O O O Si O Si O O Si Si Si O Si O O O Si Si O O O O O O O O Si O O O Si O Si O O O O O O Si O Si O Si O Si O Si O Si O O O O O O O Hf O O O O O O Hf Hf Hf O Hf O Hf O O Hf O O O O O O O O O O Hf O O Hf O O O O Hf O Hf Hf O O O O Hf O Hf O O Hf O O O Hf Hf O O Hf Hf Hf Hf O Hf Hf O O Hf Ba O O O O Th O O O Th Th O O Th O O O O O Th Ba Th", "tags": "1010001111111110011110001100010101011111001110111010111000000010011100001121121121221222111112221212112112221122111122222121122111112122222122211111111111111111111111", "positions_angstrom": [[3.659, 8.087, 11.14], [4.009, 0.845, 5.896], [7.6, 2.616, 15.977], [4.506, 9.771, 6.011], [3.148, 3.468, 6.364], [2.521, 4.906, 6.96], [0.249, 5.902, 12.739], [8.47, 3.002, 9.204], [1.082, 0.632, 16.95], [5.258, 6.826, 14.74], [8.304, 2.786, 13.333], [9.822, 7.275, 12.75], [9.679, 4.822, 12.175], [1.332, 8.868, 12.054], [4.794, 5.296, 14.515], [4.399, 2.02, 8.256], [7.486, 9.611, 6.203], [5.386, 3.121, 9.041], [5.625, 4.314, 15.549], [3.793, 0.165, 11.855], [9.645, 9.793, 13.171], [7.993, 0.663, 6.061], [10.472, 0.589, 6.446], [8.596, 8.468, 5.788], [4.681, 9.386, 11.423], [1.546, 6.276, 11.747], [9.773, 7.464, 6.344], [3.448, 8.718, 5.3], [9.188, 4.302, 8.474], [2.033, 2.276, 14.123], [3.411, 1.947, 6.959], [5.578, 7.43, 16.289], [0.634, 7.739, 5.455], [8.26, 1.861, 14.698], [2.069, 1.305, 7.617], [3.711, 2.293, 14.114], [0.715, 5.598, 14.203], [10.198, 8.744, 12.134], [8.524, 3.716, 12.041], [6.892, 2.646, 9.185], [2.666, 6.396, 6.252], [0.243, 10.16, 8.842], [9.658, 8.653, 10.566], [4.834, 3.258, 10.607], [7.09, 4.413, 11.591], [9.349, 5.873, 6.272], [5.498, 9.114, 12.793], [2.1, 7.711, 11.176], [1.506, 7.869, 9.66], [8.902, 1.745, 8.34], [5.602, 9.652, 10.051], [9.834, 4.478, 6.985], [5.689, 4.623, 8.394], [5.466, 4.54, 11.496], [8.992, 2.862, 10.722], [1.863, 9.152, 7.14], [10.144, 7.732, 7.921], [6.03, 9.548, 5.43], [9.42, 3.087, 6.18], [0.948, 4.583, 7.134], [9.185, 1.55, 6.74], [3.348, 5.159, 8.317], [4.845, 5.907, 8.976], [7.209, 9.273, 7.766], [2.166, 7.961, 6.026], [4.949, 4.804, 12.975], [0.097, 8.562, 9.239], [4.875, 5.751, 10.588], [1.078, 0.036, 7.502], [4.611, 9.432, 7.609], [5.838, 8.989, 8.564], [5.655, 7.423, 8.952], [6.239, 2.92, 18.52], [1.893, 0.631, 14.133], [1.66, 4.288, 24.648], [2.817, 9.191, 15.775], [0.549, 7.691, 21.063], [4.098, 0.779, 24.697], [1.145, 9.535, 20.374], [5.717, 4.319, 21.086], [1.695, 2.541, 22.691], [1.048, 2.589, 19.026], [1.658, 0.788, 24.644], [6.911, 7.782, 24.648], [2.902, 4.655, 20.427], [5.536, 4.282, 23.174], [0.288, 4.284, 23.172], [8.204, 6.031, 24.272], [0.304, 4.212, 21.025], [6.468, 2.432, 20.518], [9.774, 1.533, 15.252], [1.33, 5.874, 20.466], [8.237, 7.6, 20.536], [4.101, 4.281, 24.698], [5.536, 0.78, 23.175], [9.349, 0.784, 24.7], [7.085, 9.578, 18.855], [1.697, 9.532, 22.69], [8.119, 3.85, 20.468], [9.352, 4.283, 24.698], [8.782, 9.546, 16.625], [2.807, 0.365, 20.583], [9.667, 2.536, 22.882], [10.059, 4.306, 16.658], [6.076, 5.589, 18.915], [8.202, 9.53, 24.273], [9.672, 9.536, 22.884], [4.419, 2.53, 22.884], [7.774, 9.564, 20.684], [2.93, 8.277, 19.945], [6.946, 6.033, 22.689], [9.67, 6.033, 22.879], [3.308, 4.99, 15.009], [4.494, 4.354, 19.261], [5.662, 8.073, 21.054], [9.652, 2.51, 20.17], [8.201, 2.533, 24.275], [4.421, 9.53, 22.882], [6.947, 9.527, 22.691], [6.911, 4.285, 24.645], [1.66, 7.781, 24.642], [4.034, 3.098, 16.026], [1.697, 6.029, 22.686], [0.18, 2.353, 17.067], [1.045, 6.217, 18.556], [4.421, 6.03, 22.882], [0.285, 0.786, 23.174], [8.151, 1.2, 20.601], [4.443, 9.892, 18.425], [8.689, 5.789, 18.8], [3.06, 8.699, 17.76], [2.306, 2.336, 20.591], [9.352, 7.781, 24.694], [0.437, 1.044, 21.063], [0.288, 7.782, 23.17], [5.539, 7.78, 23.175], [2.952, 6.03, 24.27], [2.951, 2.532, 24.273], [4.101, 7.78, 24.698], [7.34, 5.809, 20.458], [2.952, 9.529, 24.272], [6.944, 2.531, 22.692], [6.908, 0.781, 24.645], [4.454, 9.534, 20.394], [2.134, 1.756, 10.898], [4.82, 1.252, 16.235], [0.213, 7.562, 16.248], [1.395, 2.923, 12.84], [4.22, 2.488, 19.986], [4.182, 10.421, 14.407], [7.036, 6.791, 16.61], [9.649, 9.606, 19.843], [3.394, 4.1, 17.612], [6.876, 0.386, 17.09], [1.367, 5.562, 16.294], [1.825, 2.934, 15.651], [7.301, 0.54, 14.639], [9.47, 7.922, 18.244], [5.728, 0.564, 21.069], [9.045, 2.275, 18.25], [1.129, 9.024, 18.38], [5.744, 9.048, 15.943], [4.261, 7.15, 17.213], [0.402, 9.818, 15.452], [7.604, 8.394, 14.093], [7.632, 4.479, 17.32]]}, "structure_after_r2SCAN": {"cell_angstrom": [10.5, 10.5, 30.0], "elements": "O O O Si O Si Si Si O O O O O O Si O Si Si O O O O O O Si O Si O O Si Si Si O Si O O O Si Si O O O O O O O O Si O O O Si O Si O O O O O O Si O Si O Si O Si O Si O Si O O O O O O O Hf O O O O O O Hf Hf Hf O Hf O Hf O O Hf O O O O O O O O O O Hf O O Hf O O O O Hf O Hf Hf O O O O Hf O Hf O O Hf O O O Hf Hf O O Hf Hf Hf Hf O Hf Hf O O Hf Ba O O O O Th O O O Th Th O O Th O O O O O Th Ba Th", "tags": "1010001111111110011110001100010101011111001110111010111000000010011100001121121121221222111112221212112112221122111122222121122111112122222122211111111111111111111111", "positions_angstrom": [[3.651, 8.182, 11.132], [4.009, 0.845, 5.896], [7.531, 2.978, 15.748], [4.506, 9.771, 6.011], [3.148, 3.468, 6.364], [2.521, 4.906, 6.96], [0.158, 6.004, 12.61], [8.423, 3.01, 9.167], [1.092, 1.003, 16.763], [5.304, 7.099, 14.649], [8.306, 3.128, 13.205], [9.772, 7.406, 12.76], [9.634, 5.06, 11.796], [1.282, 8.958, 11.973], [4.791, 5.582, 14.439], [4.399, 2.02, 8.256], [7.486, 9.611, 6.203], [5.355, 3.128, 9.064], [5.504, 4.619, 15.565], [3.544, 0.294, 11.622], [9.63, 10.024, 12.934], [7.993, 0.663, 6.061], [10.472, 0.589, 6.446], [8.596, 8.468, 5.788], [4.559, 9.588, 11.342], [1.531, 6.396, 11.764], [9.773, 7.464, 6.344], [3.448, 8.718, 5.3], [9.188, 4.302, 8.474], [1.919, 2.572, 13.936], [3.411, 1.947, 6.959], [5.512, 7.777, 16.199], [0.634, 7.739, 5.455], [8.209, 2.171, 14.52], [2.069, 1.305, 7.617], [3.583, 2.547, 13.97], [0.431, 5.539, 14.068], [10.144, 8.814, 12.068], [8.499, 3.932, 11.848], [6.866, 2.63, 9.076], [2.666, 6.396, 6.252], [0.243, 10.16, 8.842], [9.625, 8.641, 10.505], [4.9, 3.298, 10.631], [7.095, 4.603, 11.335], [9.349, 5.873, 6.272], [5.344, 9.439, 12.751], [2.106, 7.79, 11.153], [1.526, 7.902, 9.627], [8.902, 1.745, 8.34], [5.58, 9.704, 10.016], [9.834, 4.478, 6.985], [5.68, 4.643, 8.42], [5.458, 4.63, 11.451], [8.95, 2.871, 10.679], [1.863, 9.152, 7.14], [10.144, 7.732, 7.921], [6.03, 9.548, 5.43], [9.42, 3.087, 6.18], [0.948, 4.583, 7.134], [9.185, 1.55, 6.74], [3.348, 5.159, 8.317], [4.818, 5.917, 8.976], [7.209, 9.273, 7.766], [2.166, 7.961, 6.026], [5.147, 4.972, 12.972], [0.103, 8.556, 9.222], [4.737, 5.798, 10.579], [1.078, 0.036, 7.502], [4.611, 9.432, 7.609], [5.838, 8.989, 8.564], [5.655, 7.423, 8.952], [6.165, 3.032, 18.195], [1.73, 0.91, 13.956], [1.34, 4.656, 24.36], [2.526, 9.262, 15.599], [0.181, 8.036, 20.748], [3.779, 1.147, 24.41], [0.826, 9.902, 20.084], [5.454, 4.681, 20.806], [1.375, 2.909, 22.404], [0.86, 2.958, 18.83], [1.339, 1.156, 24.357], [6.592, 8.15, 24.361], [2.664, 5.029, 20.297], [5.217, 4.65, 22.887], [-0.032, 4.653, 22.885], [7.885, 6.399, 23.985], [0.014, 4.627, 20.734], [6.19, 2.779, 20.22], [9.7, 1.824, 15.104], [1.106, 6.278, 20.208], [7.84, 8.008, 20.187], [3.782, 4.649, 24.411], [5.216, 1.148, 22.888], [9.03, 1.152, 24.413], [6.556, 10.084, 18.717], [1.377, 9.901, 22.403], [7.843, 4.173, 20.114], [9.032, 4.651, 24.41], [8.608, 9.949, 16.496], [2.546, 0.722, 20.288], [9.348, 2.904, 22.595], [9.98, 4.636, 16.624], [5.925, 5.834, 18.653], [7.883, 9.899, 23.986], [9.353, 9.904, 22.597], [4.1, 2.899, 22.597], [7.456, 9.995, 20.445], [2.594, 8.603, 19.823], [6.627, 6.401, 22.402], [9.351, 6.401, 22.592], [3.244, 5.324, 14.758], [4.174, 4.807, 19.052], [5.296, 8.398, 20.787], [9.421, 2.861, 19.943], [7.882, 2.901, 23.988], [4.102, 9.898, 22.595], [6.628, 9.895, 22.404], [6.591, 4.653, 24.358], [1.341, 8.15, 24.354], [3.9, 3.378, 15.859], [1.378, 6.398, 22.398], [0.105, 2.662, 16.887], [1.429, 6.691, 18.262], [4.102, 6.399, 22.595], [-0.034, 1.154, 22.887], [7.884, 1.577, 20.382], [3.94, 10.026, 18.092], [8.628, 6.116, 18.69], [2.668, 8.652, 17.66], [2.111, 2.664, 20.362], [9.033, 8.149, 24.407], [0.161, 1.386, 20.795], [-0.031, 8.15, 22.882], [5.22, 8.148, 22.888], [2.633, 6.398, 23.983], [2.632, 2.9, 23.986], [3.782, 8.148, 24.411], [7.102, 6.159, 20.234], [2.633, 9.897, 23.985], [6.625, 2.899, 22.405], [6.589, 1.15, 24.358], [4.197, 9.893, 20.028], [1.228, 1.264, 11.154], [4.679, 1.531, 16.06], [-0.072, 7.797, 16.051], [1.24, 3.158, 12.651], [3.993, 2.906, 19.642], [3.977, 10.616, 14.346], [7.02, 7.282, 16.587], [9.307, 9.993, 19.572], [3.162, 4.397, 17.391], [6.757, 0.875, 16.912], [1.252, 5.86, 16.053], [1.696, 3.266, 15.442], [7.242, 0.878, 14.427], [9.059, 8.264, 18.005], [5.403, 0.943, 20.803], [8.902, 2.543, 18.011], [0.779, 9.366, 18.103], [5.587, 9.382, 15.788], [4.192, 7.37, 17.054], [0.284, 10.073, 15.417], [7.495, 8.768, 13.986], [7.574, 4.706, 17.241]]}, "run_times": ["melt and quench of 2 cells with the learned potential PET-MAD, 64 runs (166 atoms): 2,287 to 4,981 s each on 4 vCPUs (AMD EPYC, Intel Xeon).", "r²SCAN relaxation, 128 runs (166 atoms): 161 to 1,592 s each on 16 vCPUs (AMD EPYC, Intel Xeon).", "HSE06 single point, 4 runs (166 atoms): 442 to 631 s each on 16 vCPUs (AMD EPYC)."]}